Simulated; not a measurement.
{"material": "ScAg", "structure_type": "space group Pm-3m", "space_group": "Pm-3m (221)", "method": "Plane-wave PAW DFT, on a perfect, fully ordered crystal. r²SCAN, PBEsol and RPBE each relaxed it at 0 K within its space group, and searched its primitive cell for a lower electronic or magnetic state. Each keeps its own lattice. The main method is r²SCAN, whose lattice and moments any further method takes, with no such search. Spin–orbit coupling is left out unless it's named. The linearised Boltzmann equation was solved with harmonic phonons and their couplings from density-functional perturbation theory. It leaves out thermal expansion, anharmonicity, defects, and scattering by other electrons or by spins. A mean resistivity is that of the mean conductivity. A mean free path is the Fermi surface's ρλ over the resistivity, unless it's weighted by the current.", "lab_check": "This method missed its lab check. At room temperature the main method differed from the measured phonon-limited resistivities of 10 compounds by a factor of 1.6 on average (7 too low). Studies of one compound can differ by 70%. It differed from 16 less certain values, most of which include defects' resistance, by a factor of 1.9 on average (15 too low).", "conventional_cell_by_method": {"r²SCAN": {"a_A": 3.4156}, "PBEsol": {"a_A": 3.3826}, "RPBE": {"a_A": 3.4789}}, "primitive_cell_in_r²SCAN": {"vectors_A": [[3.4156, 0.0, 0.0], [0.0, 3.4156, 0.0], [0.0, 0.0, 3.4156]], "fractional_sites": [["Sc", 0.0, 0.0, 0.0], ["Ag", 0.5, 0.5, 0.5]]}, "by_method": {"r²SCAN": {"resistivity_uohm_cm": {"295 K": 19.2, "373 K": 24.4, "673 K": 44.2}, "at_295_K": {"mean_free_path_nm": 5.14, "current_weighted_mean_free_path_nm": 5.27}, "on_the_0_K_Fermi_surface": {"electron_phonon_coupling": 0.386, "transport_coupling": 0.492, "log_mean_phonon_meV": 10.2, "squared_plasma_energy_eV2": 29.0}}, "PBEsol": {"resistivity_uohm_cm": {"295 K": 21.1, "373 K": 26.9, "673 K": 47.7}, "at_295_K": {"mean_free_path_nm": 4.77, "current_weighted_mean_free_path_nm": 4.96}, "on_the_0_K_Fermi_surface": {"electron_phonon_coupling": 0.374, "transport_coupling": 0.472, "log_mean_phonon_meV": 9.84, "squared_plasma_energy_eV2": 25.3}}, "RPBE": {"resistivity_uohm_cm": {"295 K": 18.4, "373 K": 23.4, "673 K": 42.2}, "at_295_K": {"mean_free_path_nm": 5.84, "current_weighted_mean_free_path_nm": 6.07}, "on_the_0_K_Fermi_surface": {"electron_phonon_coupling": 0.314, "transport_coupling": 0.367, "log_mean_phonon_meV": 11.1, "squared_plasma_energy_eV2": 22.6}}, "r²SCAN with spin–orbit coupling": {"resistivity_uohm_cm": {"295 K": 20.2, "373 K": 25.7, "673 K": 46.6}, "at_295_K": {"mean_free_path_nm": 4.93, "current_weighted_mean_free_path_nm": 5.06}, "on_the_0_K_Fermi_surface": {"electron_phonon_coupling": 0.395, "transport_coupling": 0.506, "log_mean_phonon_meV": 10.1, "squared_plasma_energy_eV2": 28.5}}}, "mean_resistivity_at_295_K": {"range_across_methods_as_percent_of_their_mean": 14.0, "over_copper's_in_the_same_functional": {"r²SCAN": 11.6, "PBEsol": 13.0, "RPBE": 9.85, "r²SCAN with spin–orbit coupling": 12.2}}, "convergence_in_r²SCAN_at_295_K": {"meshes": {"electrons": [16, 16, 16], "phonons": [4, 4, 4], "scattering": [16, 16, 16]}, "compared_with": {"electrons": [24, 24, 24], "phonons": [6, 6, 6], "scattering": [24, 24, 24]}, "largest_change_of_the_resistivity_along_an_axis_percent": 0.3}, "run_times": ["r²SCAN relaxation of the crystal, with a search for lower electronic states, in the DFT code (2 atoms): 27 s on 32 vCPUs (AMD EPYC 9755).", "PBEsol relaxation of the crystal, with a search for lower electronic states, in the DFT code (2 atoms): 26 s on 32 vCPUs (AMD EPYC 9755).", "RPBE relaxation of the crystal, with a search for lower electronic states, in the DFT code (2 atoms): 25 s on 32 vCPUs (AMD EPYC 9755).", "r²SCAN phonons and phonon-limited resistivity, in the DFT code, 3 runs (2 atoms): 28 to 46 s each on one H100.", "PBEsol phonons and phonon-limited resistivity, in the DFT code (2 atoms): 27 s on one H100.", "RPBE phonons and phonon-limited resistivity, in the DFT code, 2 runs (2 atoms): 25 s each on one H100.", "r²SCAN with spin–orbit coupling phonons and phonon-limited resistivity, in the DFT code, 2 runs (2 atoms): 37 to 49 s each on one H100.", "PBEsol phonons and phonon-limited resistivity, in the DFT code (2 atoms): 83 s on 32 vCPUs (Intel Xeon)."]}